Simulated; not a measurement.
{"formula": "NiV3(PO4)4", "space_group": "Pm", "property": "band gap", "method": {"name": "HSE06, without phonons or spin–orbit coupling", "program": "dft", "known_error": "In our tests on 44 magnetic insulators of 3d metals, HSE06 missed the measured gap, mostly an edge of absorption, by 0.7 eV on average, and was usually too wide."}, "notes": ["The least direct gap is taken within one spin.", "HSE06 can hold up moments and open a false gap in a compound that is really a metal, as many with one d electron or a mixed valence are.", "Coordinates of k are in the reciprocal axes of the conventional cell.", "The remaining notes are on the crystal's structure and ground state.", "r²SCAN+U can choose the wrong magnetic order, or give one to a crystal that really has none."], "values": {"band_gap_eV": 1.41, "gap_type": "indirect", "valence_top_at": "zone-boundary point k = (0, 0.5, 0.5)", "conduction_bottom_at": "zone-boundary point k = (0.5, 0.5, −0.5)", "least_direct_gap_eV": 1.58, "least_direct_gap_at": "zone-boundary point k = (0, 0.5, 0.5)", "sizes_of_the_largest_moments_within_atomic_spheres_μB": {"Ni": 1.71, "V": 1.53}}, "structure": {"cell": {"a": 4.795, "b": 5.737, "c": 9.833, "beta": 90.39}, "sites": [["Ni", "1a", 0.0184, 0, 0], ["V", "1a", 0.4325, 0, 0.5057], ["V", "1b", 0.5211, 0.5, 0.0506], ["V", "1b", 0.9304, 0.5, 0.5419], ["P", "1a", 0.5409, 0, 0.1831], ["P", "1a", 0.8629, 0, 0.6831], ["P", "1b", 0.0823, 0.5, 0.8709], ["P", "1b", 0.3596, 0.5, 0.3646], ["O", "1a", 0.1712, 0, 0.6515], ["O", "1a", 0.2312, 0, 0.1672], ["O", "1a", 0.6269, 0, 0.3312], ["O", "1a", 0.8024, 0, 0.8317], ["O", "1b", 0.1187, 0.5, 0.7185], ["O", "1b", 0.294, 0.5, 0.2125], ["O", "1b", 0.6698, 0.5, 0.3906], ["O", "1b", 0.7708, 0.5, 0.9013], ["O", "2c", 0.2402, 0.2968, 0.9439], ["O", "2c", 0.2115, 0.2928, 0.4384], ["O", "2c", 0.684, 0.2126, 0.1066], ["O", "2c", 0.713, 0.2073, 0.6058]], "relaxed_in": "r²SCAN+U (U = 2.4 eV on Ni and 1 eV on V)", "starting_structure": "a calculated one from the Materials Project"}, "ground_state": {"method": "r²SCAN+U", "program": "dft", "energy_above_hull_meV_per_atom": 46, "band_gap_eV": 0.16, "magnetic_order": "ferromagnetic"}, "notes_on_the_results": {"notes": ["Both edges belong to the majority spin."]}, "run_times": {"this_property": ["HSE06 single point with band energies, 2 runs (24 atoms, 30 k-points, spin-polarised): 1.9 min (bands at 5 k-points) and 2.0 min (bands at 6 k-points) on 16 vCPUs (AMD EPYC)."]}}